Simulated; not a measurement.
{"material": "amorphous Be₀.₇Y₀.₃O₁.₁₅ on GaN", "family": "amorphous insulators on GaN and silicon carbide", "design": {"channel": "GaN", "host": "Be", "guest": "Y", "share": 0.3, "nitrogen": 0}, "what": "one cell of amorphous Be₀.₇Y₀.₃O₁.₁₅", "formula": "Be42Y18O69", "method": "Quenched from the melt with the learned potential PET-MAD, which also gave the vibrations, and relaxed with its cell in r²SCAN (our DFT code). The gap with vibrations is from one snapshot, so its difference from the gap at rest is noisy. A gap is at Γ. It passes over one filled level for every 20 anions, and up to as many empty ones that are spread over fewer than ten atoms. The optical permittivity is from r²SCAN in VASP.", "check_against_measurements": {"summary": "Barriers for holes were compared with 18 photoemission values from three groups, mostly of simple oxides on GaN. A change of insulator within one group's values was 0.63 eV off, against 1.03 eV for predicting no change, but among the metal oxides alone it was hardly better than predicting no change. Barriers for electrons failed the same check (1.6 eV off, no better than no change), and oxynitrides, the interface's own dipole and the other properties are unchecked.", "properties": {"barrier for holes": {"bar": "missed, with an error in a change of 0.63 eV, where 0.5 was allowed and predicting no change gives 1.03", "least_change_taken_as_resolved": "0.65 eV"}}, "failed": {"barrier for electrons": "an error in a change of 1.63 eV, against a bar of 0.50 and 1.60 for predicting no change"}}, "known_limit": "Against 12 measured cases on GaN and SiC, ten of this method's conduction edges were within about 0.8 eV, as often high as low. MgO's was about 3 eV too low, and that of an oxide of Al and Ti 1.5 eV too high. So a change in the barrier for electrons between insulators was no better than predicting none.", "caveats": ["By our own rule, a cell is partly crystallised if its cations' strongest Bragg peak is over half a perfect crystal's. Glassy ones have 0.15 to 0.4 of it, and some lie between.", "The hybrid's gaps of these glasses can miss those of real films by about 2 eV either way. Silica's is 9.9 eV against a measured 8.9 (Afanas'ev and Stesmans, 2000), and MgO's barriers on GaN are 2.3 eV for holes and 0.1 for electrons, against a measured 1.2 and 2.8 (Supardan and colleagues, 2019)."], "quench_ps": 15.0, "partly_crystallised": false, "density_g_cm3": 3.706, "optical_permittivity_zz": 3.17, "gap_ev": {"r2scan": 4.714, "hse06": 5.781, "dielectric_dependent_pbe0": 7.138, "dielectric_dependent_pbe0_with_vibrations": 6.925}, "cations": {"Be": {"anions_around": 3.595, "median_bond_angstrom": 1.603}, "Y": {"anions_around": 7.167, "median_bond_angstrom": 2.337}}, "largest_force_left_ev_angstrom": 0.048, "structure_from_learned_potential": {"lattice_angstrom": [[11.162, 0.0, 0.0], [0.0, 11.162, 0.0], [0.0, 0.0, 11.162]], "sites_fractional": [["Be", 0.8392, 0.1029, 0.3864], ["Y", 0.3686, 0.6845, 0.7114], ["Be", 0.2728, 0.7765, 0.9436], ["O", 0.1514, 0.5612, 0.1505], ["O", 0.0388, 0.3408, 0.4677], ["Y", 0.8385, 0.4886, 0.8227], ["Be", 0.3314, 0.9467, 0.7339], ["O", 0.3531, 0.5121, 0.4746], ["Be", 0.67, 0.688, 0.5551], ["Y", 0.2241, 0.7436, 0.1856], ["O", 0.9608, 0.9248, 0.6222], ["Be", 0.4636, 0.1513, 0.8513], ["O", 0.4227, 0.8623, 0.1509], ["O", 0.513, 0.646, 0.8784], ["Be", 0.9718, 0.9161, 0.4873], ["O", 0.5089, 0.4847, 0.2875], ["Be", 0.7936, 0.8805, 0.0907], ["O", 0.4842, 0.3046, 0.1433], ["O", 0.6318, 0.3271, 0.5661], ["O", 0.5773, 0.7225, 0.6653], ["O", 0.0267, 0.8535, 0.818], ["O", 0.0143, 0.1811, 0.8752], ["Y", 0.1769, 0.1567, 0.7625], ["Be", 0.8159, 0.7507, 0.4538], ["Be", 0.9528, 0.3259, 0.3545], ["O", 0.857, 0.9262, 0.976], ["O", 0.0042, 0.9687, 0.2133], ["Be", 0.4625, 0.7403, 0.1988], ["O", 0.7864, 0.1585, 0.9517], ["Y", 0.5301, 0.8746, 0.9842], ["O", 0.6893, 0.2168, 0.1711], ["O", 0.3055, 0.2891, 0.6324], ["Be", 0.0995, 0.9143, 0.3089], ["O", 0.382, 0.2836, 0.8694], ["O", 0.7462, 0.046, 0.3054], ["O", 0.3858, 0.0893, 0.2273], ["Be", 0.3129, 0.4329, 0.5908], ["O", 0.4535, 0.0706, 0.9718], ["O", 0.8046, 0.2919, 0.7805], ["O", 0.4648, 0.9451, 0.378], ["O", 0.1597, 0.3756, 0.8083], ["O", 0.6674, 0.7456, 0.4091], ["Be", 0.8107, 0.5154, 0.4459], ["Be", 0.0728, 0.9073, 0.7003], ["O", 0.656, 0.3412, 0.9673], ["O", 0.561, 0.6917, 0.1117], ["Be", 0.0604, 0.3137, 0.9279], ["Be", 0.6955, 0.0811, 0.1878], ["Be", 0.0928, 0.4449, 0.7011], ["Y", 0.7056, 0.6402, 0.2389], ["Be", 0.0113, 0.6574, 0.3639], ["Be", 0.7659, 0.031, 0.9835], ["Be", 0.4706, 0.4392, 0.1613], ["O", 0.2015, 0.6789, 0.8467], ["O", 0.1733, 0.4897, 0.5936], ["Y", 0.2216, 0.5119, 0.9825], ["O", 0.0162, 0.1569, 0.6326], ["Y", 0.2922, 0.8963, 0.4887], ["O", 0.7898, 0.7582, 0.591], ["O", 0.2403, 0.9272, 0.2813], ["Be", 0.6999, 0.2413, 0.868], ["O", 0.5944, 0.1708, 0.7933], ["O", 0.8785, 0.627, 0.3936], ["Be", 0.1055, 0.7717, 0.8879], ["Be", 0.3384, 0.0151, 0.9084], ["O", 0.0902, 0.9662, 0.4397], ["O", 0.9585, 0.4565, 0.677], ["O", 0.373, 0.0789, 0.7635], ["Be", 0.4357, 0.093, 0.3658], ["Be", 0.465, 0.6304, 0.0161], ["O", 0.3355, 0.6879, 0.0285], ["Be", 0.0091, 0.1111, 0.2318], ["Be", 0.6462, 0.4558, 0.6091], ["O", 0.9466, 0.1763, 0.3428], ["O", 0.3698, 0.4799, 0.7266], ["O", 0.6822, 0.9785, 0.0875], ["O", 0.0171, 0.3752, 0.2332], ["Y", 0.1209, 0.1651, 0.4641], ["Y", 0.0402, 0.0049, 0.0057], ["O", 0.167, 0.3186, 0.0426], ["Be", 0.2357, 0.5911, 0.499], ["O", 0.6011, 0.0035, 0.6195], ["Be", 0.2599, 0.0768, 0.2892], ["Be", 0.9017, 0.0558, 0.6323], ["O", 0.1971, 0.9628, 0.6796], ["Y", 0.659, 0.9433, 0.4424], ["Y", 0.8269, 0.8407, 0.767], ["Y", 0.3313, 0.1995, 0.0709], ["O", 0.3034, 0.1016, 0.4347], ["Be", 0.5532, 0.8757, 0.686], ["O", 0.6472, 0.4994, 0.7409], ["Be", 0.0891, 0.4612, 0.4874], ["Be", 0.0901, 0.2697, 0.1552], ["O", 0.5357, 0.1744, 0.4117], ["Be", 0.0934, 0.4905, 0.2495], ["O", 0.6305, 0.9158, 0.8143], ["Be", 0.6046, 0.2815, 0.0843], ["O", 0.8179, 0.0572, 0.7496], ["O", 0.7626, 0.6719, 0.8423], ["O", 0.6961, 0.5454, 0.5174], ["O", 0.742, 0.4566, 0.1981], ["Be", 0.4158, 0.5597, 0.359], ["Y", 0.8626, 0.289, 0.5927], ["O", 0.3825, 0.6796, 0.2944], ["Be", 0.6663, 0.0442, 0.7448], ["O", 0.876, 0.8683, 0.4025], ["O", 0.219, 0.0731, 0.9477], ["O", 0.0529, 0.7709, 0.2979], ["O", 0.159, 0.1653, 0.2462], ["O", 0.1065, 0.5538, 0.3837], ["Be", 0.3965, 0.9481, 0.2502], ["O", 0.4123, 0.8733, 0.6494], ["O", 0.8192, 0.0966, 0.5204], ["O", 0.8258, 0.7885, 0.1811], ["Be", 0.3067, 0.3557, 0.7646], ["O", 0.9604, 0.4125, 0.9573], ["O", 0.1483, 0.8231, 0.0113], ["Be", 0.6324, 0.6472, 0.784], ["Y", 0.4966, 0.1852, 0.6017], ["Y", 0.8473, 0.325, 0.0953], ["O", 0.4254, 0.4932, 0.0409], ["O", 0.2513, 0.7162, 0.5487], ["Be", 0.8742, 0.1701, 0.8357], ["Y", 0.6328, 0.3343, 0.3436], ["O", 0.985, 0.1774, 0.1118], ["Y", 0.5135, 0.4375, 0.8684], ["Be", 0.9235, 0.8486, 0.2662], ["O", 0.8274, 0.3798, 0.4119], ["O", 0.3491, 0.8756, 0.8734]]}, "structure_after_r2scan": {"lattice_angstrom": [[11.028, -0.2, -0.149], [-0.2, 11.134, 0.04], [-0.149, 0.04, 11.255]], "sites_fractional": [["Be", 0.837, 0.0996, 0.3842], ["Y", 0.363, 0.6803, 0.7099], ["Be", 0.2671, 0.7744, 0.9426], ["O", 0.1487, 0.5627, 0.1564], ["O", 0.0378, 0.3399, 0.4698], ["Y", 0.8451, 0.4925, 0.818], ["Be", 0.3279, 0.9437, 0.738], ["O", 0.3514, 0.507, 0.4683], ["Be", 0.6654, 0.6861, 0.5542], ["Y", 0.2223, 0.7474, 0.1847], ["O", 0.9578, 0.927, 0.6195], ["Be", 0.4661, 0.1521, 0.851], ["O", 0.421, 0.8645, 0.1542], ["O", 0.5111, 0.647, 0.8786], ["Be", 0.9713, 0.9183, 0.4861], ["O", 0.5144, 0.4887, 0.287], ["Be", 0.793, 0.8786, 0.0877], ["O", 0.4962, 0.3086, 0.1461], ["O", 0.6358, 0.3244, 0.5727], ["O", 0.5739, 0.7208, 0.6642], ["O", 0.0226, 0.8555, 0.8166], ["O", 0.0167, 0.1813, 0.8769], ["Y", 0.1774, 0.1557, 0.7638], ["Be", 0.8114, 0.7502, 0.4511], ["Be", 0.9522, 0.3234, 0.3554], ["O", 0.8549, 0.9253, 0.9732], ["O", 0.0029, 0.9688, 0.2134], ["Be", 0.462, 0.7413, 0.1986], ["O", 0.7881, 0.1571, 0.9483], ["Y", 0.5254, 0.8744, 0.9856], ["O", 0.6979, 0.2138, 0.1675], ["O", 0.2984, 0.286, 0.6301], ["Be", 0.0992, 0.9156, 0.31], ["O", 0.3835, 0.2815, 0.8663], ["O", 0.7394, 0.0404, 0.3051], ["O", 0.3881, 0.0918, 0.2304], ["Be", 0.3131, 0.4317, 0.588], ["O", 0.457, 0.0737, 0.9737], ["O", 0.8098, 0.2953, 0.7824], ["O", 0.463, 0.9445, 0.3819], ["O", 0.1638, 0.3751, 0.8084], ["O", 0.662, 0.74, 0.4046], ["Be", 0.8095, 0.5153, 0.4515], ["Be", 0.0692, 0.9067, 0.6993], ["O", 0.6612, 0.3404, 0.9649], ["O", 0.5584, 0.6957, 0.1108], ["Be", 0.0665, 0.3126, 0.9259], ["Be", 0.6974, 0.0773, 0.1847], ["Be", 0.0974, 0.446, 0.7022], ["Y", 0.7026, 0.6353, 0.2374], ["Be", 0.0103, 0.6588, 0.367], ["Be", 0.7642, 0.0286, 0.9793], ["Be", 0.4752, 0.4427, 0.1605], ["O", 0.1911, 0.6782, 0.8461], ["O", 0.177, 0.4913, 0.5961], ["Y", 0.2104, 0.5135, 0.9882], ["O", 0.019, 0.1577, 0.6331], ["Y", 0.2906, 0.8984, 0.4918], ["O", 0.7831, 0.7665, 0.5858], ["O", 0.2401, 0.9297, 0.2831], ["Be", 0.7023, 0.2424, 0.8671], ["O", 0.5954, 0.1703, 0.791], ["O", 0.8765, 0.6283, 0.3977], ["Be", 0.0972, 0.7711, 0.8875], ["Be", 0.3383, 0.0167, 0.9099], ["O", 0.0921, 0.9686, 0.4398], ["O", 0.962, 0.46, 0.6713], ["O", 0.3714, 0.0772, 0.7667], ["Be", 0.4412, 0.0911, 0.3681], ["Be", 0.461, 0.6303, 0.0153], ["O", 0.3329, 0.6883, 0.0274], ["Be", 0.0077, 0.111, 0.2336], ["Be", 0.6447, 0.4542, 0.6131], ["O", 0.9459, 0.1746, 0.3416], ["O", 0.3762, 0.4769, 0.7218], ["O", 0.6845, 0.9764, 0.0846], ["O", 0.0189, 0.3736, 0.2353], ["Y", 0.1277, 0.1705, 0.4684], ["Y", 0.0397, 0.0069, 0.0081], ["O", 0.1723, 0.3171, 0.046], ["Be", 0.2361, 0.5884, 0.489], ["O", 0.599, 0.0017, 0.6206], ["Be", 0.2624, 0.0814, 0.2933], ["Be", 0.9029, 0.0569, 0.6298], ["O", 0.1953, 0.9606, 0.6783], ["Y", 0.6592, 0.9379, 0.4469], ["Y", 0.822, 0.8442, 0.7645], ["Y", 0.3375, 0.2003, 0.0709], ["O", 0.3108, 0.1046, 0.4387], ["Be", 0.5505, 0.8761, 0.6886], ["O", 0.6457, 0.4994, 0.7432], ["Be", 0.0814, 0.4638, 0.4959], ["Be", 0.0951, 0.2689, 0.1589], ["O", 0.5428, 0.1744, 0.4136], ["Be", 0.0933, 0.4918, 0.2561], ["O", 0.6285, 0.9169, 0.8174], ["Be", 0.614, 0.2847, 0.084], ["O", 0.8183, 0.0616, 0.7453], ["O", 0.7658, 0.672, 0.8392], ["O", 0.6977, 0.5447, 0.5236], ["O", 0.7419, 0.4546, 0.1876], ["Be", 0.4182, 0.5587, 0.3566], ["Y", 0.8576, 0.2864, 0.5931], ["O", 0.3817, 0.6759, 0.2904], ["Be", 0.6648, 0.0459, 0.745], ["O", 0.8753, 0.8678, 0.3989], ["O", 0.2204, 0.0727, 0.9507], ["O", 0.0526, 0.7715, 0.2991], ["O", 0.1619, 0.1694, 0.2523], ["O", 0.1048, 0.5555, 0.3893], ["Be", 0.3937, 0.9486, 0.2529], ["O", 0.408, 0.8708, 0.6572], ["O", 0.818, 0.0942, 0.5171], ["O", 0.8242, 0.786, 0.178], ["Be", 0.308, 0.3556, 0.7626], ["O", 0.9754, 0.4195, 0.9536], ["O", 0.1435, 0.8199, 0.0109], ["Be", 0.6309, 0.6462, 0.7826], ["Y", 0.4948, 0.1829, 0.5993], ["Y", 0.8552, 0.3277, 0.0914], ["O", 0.4216, 0.4918, 0.0414], ["O", 0.2546, 0.7132, 0.541], ["Be", 0.8754, 0.1709, 0.8351], ["Y", 0.6341, 0.3299, 0.334], ["O", 0.9865, 0.1769, 0.1126], ["Y", 0.5145, 0.4392, 0.8731], ["Be", 0.9213, 0.8475, 0.2654], ["O", 0.8258, 0.381, 0.411], ["O", 0.3434, 0.8774, 0.8765]]}, "run_times": ["r²SCAN and HSE06 on the channel's crystal in our DFT code (4 atoms): 11 s on 16 vCPUs (Intel Xeon).", "melt, quench and vibrations of the glass with PET-MAD, 6 runs (129 atoms): 2,192 to 3,341 s each on 4 vCPUs (AMD EPYC).", "r²SCAN relaxation of the glass in our DFT code, 6 runs (129 atoms): 73 to 225 s each on 16 vCPUs (AMD EPYC, Intel Xeon).", "levels of the glass in our DFT code, once with HSE06 and twice with dielectric-dependent PBE0, 6 runs (129 atoms): 179 to 435 s each on 16 vCPUs (AMD EPYC, Intel Xeon).", "melt and quench of the insulator on the channel with PET-MAD, 10 runs (306 atoms): 1,515 to 4,765 s each on 16 vCPUs (AMD EPYC).", "r²SCAN relaxation of the stack in our DFT code, 10 runs (396 atoms): 305 to 445 s each on 16 vCPUs (AMD EPYC)."]}